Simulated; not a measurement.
{"formula": "Ag6ClF5", "space_group": "C2/m", "property": "spin–orbit splittings at the band edges", "method": {"name": "r²SCAN with spin–orbit coupling", "program": "dft", "known_error": "In our tests on 11 semiconductors with no atom heavier than tellurium, r²SCAN's split-off energies were typically 5% under the measured ones (in Carrier and Wei, arXiv:cond-mat/0403409), while its gaps are usually too narrow, and its spin splittings have had only one test against measurement (Sakano et al., arXiv:1205.3005)."}, "notes": ["The bands, and so the gap, were made self-consistent with spin–orbit coupling, with no atom moved.", "The crystal has an inversion, which with time reversal keeps every level twofold, so no band's spins are split.", "Coordinates of k are in the reciprocal axes of the conventional cell.", "The remaining notes are on the crystal's structure and ground state.", "r²SCAN puts Cu's and Ag's filled d levels too high, so such a compound's gap is typically 1 to 2 eV too narrow, and can close."], "values": {"r²SCAN_gap_without_the_coupling_eV": 0.19, "r²SCAN_gap_with_the_coupling_eV": 0.16, "valence_top_at": "near k = (0.16, 0.51, 0.15)", "conduction_bottom_at": "Γ", "valence_spin_splitting_meV": 0, "valence_spin_splitting_coefficient_α_eV_Å": 0, "conduction_spin_splitting_meV": 0, "conduction_spin_splitting_coefficient_α_eV_Å": 0}, "structure": {"cell": {"a": 5.568, "b": 11.22, "c": 6.437, "beta": 113.02}, "sites": [["Ag", "4i", 0.288, 0, 0.7547], ["Ag", "8j", 0.2238, 0.3219, 0.7323], ["Cl", "2a", 0, 0, 0], ["F", "2d", 0, 0.5, 0.5], ["F", "4g", 0, 0.3243, 0], ["F", "4h", 0, 0.1561, 0.5]], "relaxed_in": "r²SCAN", "starting_structure": "a calculated one from the Alexandria database"}, "ground_state": {"method": "r²SCAN", "program": "dft", "energy_above_hull_meV_per_atom": 6, "magnetic_order": "none"}, "notes_on_the_results": {"notes": ["Without the coupling, neither edge is a threefold level that lies clear of the other bands, so no split-off energy is given."]}, "run_times": {"this_property": ["r²SCAN+SOC single point with band energies (12 atoms, 80 k-points, with a search for the band edges over many further k-points): 24 s on 16 vCPUs (Intel Xeon)."]}}